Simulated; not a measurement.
{"formula": "CaSn(PO4)2", "space_group": "C2/m", "property": "infrared spectrum", "method": {"name": "r²SCAN, from the harmonic vibrations at Γ and the Born charges", "program": "dft", "known_error": "In our tests of r²SCAN on 200 measured infrared and Raman lines of 41 crystals, half of the frequencies were within 1.6% and nine in ten within 7%, soft ones worst, but no intensity was compared with a measurement."}, "notes": ["By symmetry, the optical modes are 9Ag + 6Bg, seen in Raman spectra alone; and 7Au + 11Bu, seen in infrared spectra alone.", "Only a few kinds of bond are examined in naming a mode's motion, so it may also stretch others.", "The lines are at their harmonic, transverse frequencies. Stability away from Γ wasn't calculated. Intensities are areas, averaged over directions and for a mole of the formula as it's written. A relative one has the largest as 100, and is null where symmetry forbids the line. Brackets give the direction of the field that is absorbed. Only the main shares of the kinetic energy are given.", "The values leave out spin–orbit coupling.", "The remaining notes are on the crystal's structure and ground state.", "The gap in r²SCAN is typically 20 to 30% too narrow, by our tests."], "caution": "Some of these results are doubtful; see the notes after them.", "values": {"infrared_active_lines": 18, "strongest_line_cm-1": 937, "its_intensity_km_per_mol": 2364, "total_intensity_km_per_mol": 8704, "highest_polar_longitudinal_frequency_cm-1": 1233, "lines": [{"frequency_cm-1": 23, "symmetry": "Au (∥ b)", "relative_intensity": 5, "raman_active": false, "kinetic_energy": "Ca 51%, O 46%"}, {"frequency_cm-1": 133, "symmetry": "Au (∥ b)", "relative_intensity": 1, "raman_active": false, "kinetic_energy": "O 54%, Sn 25%, Ca 20%"}, {"frequency_cm-1": 149, "symmetry": "Bu (⊥ b)", "relative_intensity": 0, "raman_active": false, "kinetic_energy": "Ca 45%, O 29%, Sn 25%"}, {"frequency_cm-1": 151, "symmetry": "Bg", "relative_intensity": null, "raman_active": true, "kinetic_energy": "O 100%", "motion": "turns PO₄ groups"}, {"frequency_cm-1": 158, "symmetry": "Ag", "relative_intensity": null, "raman_active": true, "kinetic_energy": "O 76%, P 24%", "motion": "shifts PO₄ groups"}, {"frequency_cm-1": 185, "symmetry": "Bu (⊥ b)", "relative_intensity": 10, "raman_active": false, "kinetic_energy": "Ca 47%, O 35%"}, {"frequency_cm-1": 212, "symmetry": "Au (∥ b)", "relative_intensity": 10, "raman_active": false, "kinetic_energy": "O 80%, Ca 16%", "motion": "turns PO₄ groups"}, {"frequency_cm-1": 217, "symmetry": "Ag", "relative_intensity": null, "raman_active": true, "kinetic_energy": "O 70%, P 30%", "motion": "shifts PO₄ groups"}, {"frequency_cm-1": 229, "symmetry": "Bg", "relative_intensity": null, "raman_active": true, "kinetic_energy": "O 72%, P 28%", "motion": "shifts PO₄ groups"}, {"frequency_cm-1": 269, "symmetry": "Bu (⊥ b)", "relative_intensity": 12, "raman_active": false, "kinetic_energy": "Sn 48%, O 28%, Ca 17%"}, {"frequency_cm-1": 270, "symmetry": "Au (∥ b)", "relative_intensity": 17, "raman_active": false, "kinetic_energy": "O 67%, Sn 30%"}, {"frequency_cm-1": 278, "symmetry": "Bu (⊥ b)", "relative_intensity": 16, "raman_active": false, "kinetic_energy": "Ca 66%, O 25%"}, {"frequency_cm-1": 301, "symmetry": "Bg", "relative_intensity": null, "raman_active": true, "kinetic_energy": "O 100%", "motion": "turns PO₄ groups"}, {"frequency_cm-1": 374, "symmetry": "Ag", "relative_intensity": null, "raman_active": true, "kinetic_energy": "O 83%, P 17%"}, {"frequency_cm-1": 386, "symmetry": "Bu (⊥ b)", "relative_intensity": 6, "raman_active": false, "kinetic_energy": "O 58%, Sn 33%"}, {"frequency_cm-1": 422, "symmetry": "Ag", "relative_intensity": null, "raman_active": true, "kinetic_energy": "O 99%", "motion": "bends PO₄ groups"}, {"frequency_cm-1": 433, "symmetry": "Bu (⊥ b)", "relative_intensity": 7, "raman_active": false, "kinetic_energy": "O 90%", "motion": "bends PO₄ groups"}, {"frequency_cm-1": 478, "symmetry": "Au (∥ b)", "relative_intensity": 3, "raman_active": false, "kinetic_energy": "O 95%", "motion": "bends PO₄ groups"}, {"frequency_cm-1": 487, "symmetry": "Bg", "relative_intensity": null, "raman_active": true, "kinetic_energy": "O 100%", "motion": "bends PO₄ groups"}, {"frequency_cm-1": 535, "symmetry": "Bu (⊥ b)", "relative_intensity": 11, "raman_active": false, "kinetic_energy": "O 69%, P 30%", "motion": "bends PO₄ groups"}, {"frequency_cm-1": 540, "symmetry": "Ag", "relative_intensity": null, "raman_active": true, "kinetic_energy": "O 70%, P 30%", "motion": "bends PO₄ groups"}, {"frequency_cm-1": 555, "symmetry": "Bg", "relative_intensity": null, "raman_active": true, "kinetic_energy": "O 66%, P 34%", "motion": "bends PO₄ groups"}, {"frequency_cm-1": 560, "symmetry": "Au (∥ b)", "relative_intensity": 2, "raman_active": false, "kinetic_energy": "O 60%, P 34%", "motion": "bends PO₄ groups"}, {"frequency_cm-1": 652, "symmetry": "Bu (⊥ b)", "relative_intensity": 16, "raman_active": false, "kinetic_energy": "O 68%, P 27%", "motion": "bends PO₄ groups"}, {"frequency_cm-1": 668, "symmetry": "Ag", "relative_intensity": null, "raman_active": true, "kinetic_energy": "O 82%, P 18%", "motion": "bends PO₄ groups"}, {"frequency_cm-1": 915, "symmetry": "Bg", "relative_intensity": null, "raman_active": true, "kinetic_energy": "O 62%, P 38%", "motion": "stretches P–O antisymmetrically"}, {"frequency_cm-1": 937, "symmetry": "Au (∥ b)", "relative_intensity": 100, "raman_active": false, "kinetic_energy": "O 61%, P 39%", "motion": "stretches P–O antisymmetrically"}, {"frequency_cm-1": 954, "symmetry": "Ag", "relative_intensity": null, "raman_active": true, "kinetic_energy": "O 74%, P 26%", "motion": "stretches P–O"}, {"frequency_cm-1": 957, "symmetry": "Bu (⊥ b)", "relative_intensity": 32, "raman_active": false, "kinetic_energy": "O 84%, P 16%", "motion": "stretches P–O"}, {"frequency_cm-1": 1029, "symmetry": "Ag", "relative_intensity": null, "raman_active": true, "kinetic_energy": "O 88%", "motion": "stretches P–O"}, {"frequency_cm-1": 1048, "symmetry": "Bu (⊥ b)", "relative_intensity": 58, "raman_active": false, "kinetic_energy": "O 80%, P 19%", "motion": "stretches P–O"}, {"frequency_cm-1": 1152, "symmetry": "Bu (⊥ b)", "relative_intensity": 62, "raman_active": false, "kinetic_energy": "O 60%, P 40%", "motion": "stretches P–O antisymmetrically"}, {"frequency_cm-1": 1219, "symmetry": "Ag", "relative_intensity": null, "raman_active": true, "kinetic_energy": "O 57%, P 43%", "motion": "stretches P–O antisymmetrically"}]}, "structure": {"cell": {"a": 7.995, "b": 5.278, "c": 7.177, "beta": 91.45}, "sites": [["Ca", "2a", 0, 0, 0], ["Sn", "2c", 0, 0, 0.5], ["P", "4i", 0.3613, 0, 0.7274], ["O", "4i", 0.247, 0, 0.5527], ["O", "4i", 0.2791, 0, 0.9124], ["O", "8j", 0.0257, 0.2588, 0.2861]], "relaxed_in": "r²SCAN", "starting_structure": "a calculated one, made by putting other elements into a structure from the Materials Project or the Crystallography Open Database and relaxing it with the learned potential PET-OMat"}, "ground_state": {"method": "r²SCAN", "program": "dft", "energy_above_hull_meV_per_atom": 2, "magnetic_order": "none"}, "notes_on_the_results": {"notes": ["The Born charges, as means over directions and each element's atoms, are 2.57 for Ca, 4.20 for Sn, 3.60 for P and −1.74 for O. A line's dipole needn't follow from the mean Born charges, since their principal values run from −2.98 to −1.05 for O.", "The polar mode at 23 cm⁻¹ is so soft that a small error in the forces would move it far.", "The lowest vibration at Γ, at 23 cm⁻¹, is too near zero to tell whether the crystal would distort."]}, "run_times": {"this_property": ["r²SCAN DFPT Γ-point phonons, permittivity and Born charges with their ground state (12 atoms, 60 k-points, further k-points of its own for the field's response): 19 s on 16 vCPUs (AMD EPYC)."]}}